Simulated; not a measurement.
{"formula": "KCaP3O9", "space_group": "Pnma", "property": "spin–orbit splittings at the band edges", "method": {"name": "r²SCAN with spin–orbit coupling", "program": "dft", "known_error": "In our tests on 11 semiconductors with no atom heavier than tellurium, r²SCAN's split-off energies were typically 5% under the measured ones (in Carrier and Wei, arXiv:cond-mat/0403409), while its gaps are usually too narrow, and its spin splittings have had only one test against measurement (Sakano et al., arXiv:1205.3005)."}, "notes": ["The bands, and so the gap, were made self-consistent with spin–orbit coupling, with no atom moved.", "The crystal has an inversion, which with time reversal keeps every level twofold, so no band's spins are split.", "Coordinates of k are in the reciprocal axes of the conventional cell.", "The remaining notes are on the crystal's structure and ground state.", "The gap in r²SCAN is typically 20 to 30% too narrow, by our tests."], "values": {"r²SCAN_gap_without_the_coupling_eV": 6.1, "r²SCAN_gap_with_the_coupling_eV": 6.1, "valence_top_at": "near k = (0.33, 0.5, 0.5)", "conduction_bottom_at": "Γ", "valence_spin_splitting_meV": 0, "valence_spin_splitting_coefficient_α_eV_Å": 0, "conduction_spin_splitting_meV": 0, "conduction_spin_splitting_coefficient_α_eV_Å": 0}, "structure": {"cell": {"a": 9.668, "b": 7.599, "c": 12.377}, "sites": [["K", "4c", 0.0805, 0.25, 0.0812], ["Ca", "4c", 0.4791, 0.25, 0.7168], ["P", "4c", 0.1979, 0.25, 0.5364], ["P", "8d", 0.2476, 0.5543, 0.8473], ["O", "4c", 0.0942, 0.25, 0.6235], ["O", "4c", 0.3054, 0.25, 0.3164], ["O", "4c", 0.3493, 0.25, 0.5597], ["O", "8d", 0.121, 0.049, 0.8738], ["O", "8d", 0.1564, 0.5077, 0.2618], ["O", "8d", 0.1652, 0.0874, 0.456]], "relaxed_in": "r²SCAN", "starting_structure": "a calculated one from the Materials Cloud three-dimensional crystals database, as copied in the data set Massive Atomic Diversity"}, "ground_state": {"method": "r²SCAN", "program": "dft", "energy_above_hull_meV_per_atom": 6, "magnetic_order": "none"}, "notes_on_the_results": {"notes": ["Without the coupling, neither edge is a threefold level that lies clear of the other bands, so no split-off energy is given.", "The remaining notes are on the crystal's structure and ground state.", "Another structure of this formula, a measured one (COD 2203237) in space group P-6c2, lies 5 meV per atom below the crystal."]}, "run_times": {"this_property": ["r²SCAN+SOC single point with band energies (56 atoms, 12 k-points, with a search for the band edges over many further k-points): 81 s on 16 vCPUs (Intel Xeon)."]}}